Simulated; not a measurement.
{"formula": "La3Fe2Ga3", "space_group": "C2/m", "property": "magnetocrystalline anisotropy and orbital moments", "method": {"name": "r²SCAN with spin–orbit coupling, in the projected form, by second variation, summed by tetrahedra", "program": "dft", "known_error": "On 20 ferromagnetic metals in our tests, given their measured structures and orders, it had the measured easy direction for 16 and the anisotropy constant within a factor of two for 10, but another order can reverse its sign. r²SCAN has no unique form for spins that can tilt. On 60 random magnets with small cells, in the DFT code but with smearing, older PAW data and coarser k-meshes, the spin–orbit part in its multicollinear form, which we trust less, differed from the projected form's by a median of 21%, and had the other sign for 6. In the projected form, second variation came within 10% of self-consistent runs for 56 of the 58 of those that had both."}, "notes": ["These values belong to the calculated collinear order, which may well not be the real one, and another order would have others.", "The anisotropy field is 2K/M, the magnetic hardness is √(K/μ₀M²), and the bound on the energy product is for a coercivity as large as that field.", "The anisotropy is for 0 K, and includes the dipolar energy. We haven't tested the orbital moments against measurements.", "An element's sites are numbered as they come in the structure.", "The remaining notes are on the crystal's structure and ground state.", "r²SCAN puts the magnetic metals Cr, Fe and Co too low in energy beside many of their compounds, so one that has been made can seem unstable, most of all where that element is among its competing phases.", "r²SCAN can give a metal moments that are too large, or that the real one lacks, and can choose the wrong order."], "structure": {"cell": {"a": 17.017, "b": 4.186, "c": 5.216, "beta": 97.3}, "sites": [["La", "2a", 0, 0, 0], ["La", "4i", 0.1544, 0, 0.5613], ["Fe", "4i", 0.2215, 0, 0.0692], ["Ga", "2d", 0, 0.5, 0.5], ["Ga", "4i", 0.3576, 0, 0.941]], "relaxed_in": "r²SCAN", "starting_structure": "a calculated one from the Alexandria database"}, "values": {"anisotropy_constant_MJ_per_m3": 0.38, "anisotropy_energy_meV_per_magnetic_atom": 0.22, "easy_axis": "[0.08 0 1]", "hard_axis": "b", "direction_is_clear_of_the_k_point_error": true, "anisotropy_field_T": 4.3, "magnetic_hardness_parameter": 3.11, "bound_on_the_energy_product_kJ_per_m3": 10, "spin_magnetisation_T": 0.22, "orbital_moments_μB": {"spins along [0.08 0 1]": {"La1": -0.011, "La2": -0.008, "Fe": 0.05, "Ga2": -0.004}, "spins along [1 0 −0.45]": {"La1": -0.002, "La2": -0.012, "Fe": 0.043, "Ga2": 0.0}}}, "ground_state": {"method": "r²SCAN", "program": "dft", "energy_above_hull_meV_per_atom": 170, "magnetic_order": "ferromagnetic"}, "notes_on_the_results": {"notes": ["Spin–orbit coupling is added to the collinear state by second variation. In r²SCAN the spin moments within atomic spheres are La1 −0.09, La2 −0.10, Fe 2.29, Ga2 −0.04 μB.", "The easiest direction is [0.08 0 1]. Spins along [1 0 −0.45] cost 0.220 meV per magnetic atom more, and along b, the hardest, 0.234. The barrier between the first two is K = 0.382 MJ/m³, to within about 0.013 from the k-points and how they are summed.", "In meV per magnetic atom, the energy along [1 0 −0.45] less that along [0.08 0 1] is made of +0.225 from spin–orbit coupling in second variation with smearing, −0.002 from removing the smearing and −0.003 from the dipolar fields between the atoms (without a sample's shape). Half the change in each element's spin–orbit energy is La +0.158, Fe +0.093, Ga −0.028. That splits what two elements cause together equally between them, and would add up to the first part if second order were exact.", "Orbital moments are means over a site's atoms, projected on orthogonalised (Löwdin) atomic orbitals, in second variation, and positive where parallel to the atom's spin.", "The dipolar part is summed over the spin density of the run without spin–orbit coupling. It leaves out each atom's field on itself, taking an atom to be all the points that lie nearest to it. With touching spheres as the atoms, it would be −0.006 meV per magnetic atom, in place of −0.003.", "In its projected form, r²SCAN sees the spin density only along the direction that is being tested, so a tilt of the spins away from that direction has no exchange field.", "The finest k-mesh has 1,944 points. The directions' energies are summed on it by tetrahedra, which have no smearing but converge more slowly with the k-mesh. The density, the spin and orbital moments and the elements' shares have a Gaussian smearing of 0.1 eV. The PAW data and the cutoff, of 561 eV, are the defaults of the DFT code."]}, "run_times": {"this_property": ["r²SCAN single point (8 atoms, 243 k-points, spin-polarised): 23 s on 8 vCPUs (Intel Xeon).", "NumPy and SciPy, dipolar sum over the spin density: 2 s on 8 vCPUs (Intel Xeon).", "r²SCAN single point with force-theorem magnetic anisotropy, continued from the converged state (8 atoms, 243 k-points, 1,944-point k-mesh for the non-self-consistent bands, spin-polarised): 3.3 min on 8 vCPUs (Intel Xeon).", "Together these used 29 vCPU-minutes."]}}